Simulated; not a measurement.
{"formula": "W3O7(PO4)", "space_group": "P2_12_12_1", "property": "relaxed structure and formation energy", "method": {"name": "r²SCAN", "program": "dft", "known_error": "On oxides and halides in our tests, it missed measured formation enthalpies by 0.07 eV per atom and volumes by 1% on average. Its competing phases and elements may have used any of our builds. Put on one zero, their energies agreed within 0.13 meV per atom in nine of ten, but about one magnetic run in fifty ended in another state."}, "notes": ["A learned potential took the relaxation's first steps, and DFT finished it. No distortion of lower symmetry was looked for, except any that an order of spins or orbitals brings, so the crystal may be unstable against one.", "The values with spin–orbit coupling rest on a further run, with no atom moved. All the others leave it out.", "The hull is built from a list of measured and predicted phases of these elements, in the same method. Most of those were relaxed by a learned potential and then loosely by DFT, which in a few left the potential's cell as it was.", "In our tests the cohesive energies of 22 transition metals missed by 0.4 eV per atom on average, and a compound carries its elements' errors in proportion.", "The states at the Fermi level are averaged over about 0.1 eV.", "A label such as W1 counts that element's sites, in the structure's order.", "The formation energy is relative to bcc W, black P (measured enthalpies usually start from red P or else from white P, which lies higher) and O₂ molecules.", "Our list of phases has no other structure of this formula, so none was compared."], "values": {"formation_energy_eV_per_atom": -2.344, "energy_above_hull_meV_per_atom": 0, "cohesive_energy_eV_per_atom": 6.25, "band_gap_eV": 0.0, "states_at_fermi_level_per_eV_per_atom": 0.14, "unenhanced_sommerfeld_coefficient_mJ_per_K2_per_mol_of_atoms": 0.34, "density_g_per_cm3": 6.07, "volume_Å3_per_atom": 13.82, "magnetic_order": "none", "formation_energy_with_spin_orbit_eV_per_atom": -2.335, "band_gap_with_spin_orbit_eV": 0.0, "states_at_fermi_level_with_spin_orbit_per_eV_per_atom": 0.12, "dimensions_of_bonding": 3, "is_polar": false, "nearest_neighbours_Å": {"P–O": 1.52, "W–O": 1.82}, "neighbours": {"W1, W2 and W3": "6 O at 1.82 to 2.03 Å [WO₆ octahedron, uneven bonds, angles 85 to 95°]", "P": "4 O (1 at 1.52 and 3 at 1.53 Å)", "O1, O2, O4, O5, O6, O10 and O11": "2 W at 1.82 to 1.98 Å (166 to 179° apart)", "O3, O7, O8 and O9": "1 P at 1.52 to 1.53 Å and 1 W at 1.96 to 2.03 Å (P–O–W 155 to 172°)"}, "shortest_distances_of_other_pairs_Å": {"W–W": 3.74}, "lowest_mixture_of_other_formulas": [{"formula": "W7O17(PO4)2", "space_group": "P2_1/c", "share_of_atoms": 0.567, "formation_energy_eV_per_atom": -2.342, "structure_is_from": "the Materials Project"}, {"formula": "W5O11(PO4)2", "space_group": "P2_1/c", "share_of_atoms": 0.433, "formation_energy_eV_per_atom": -2.346, "structure_is_from": "the Materials Project"}], "energy_above_that_mixture_meV_per_atom": -1}, "measured": ["Measured at an unlisted temperature: a = 5.293 Å, b = 6.560 Å and c = 23.549 Å (Labbe et al., Journal of Solid State Chemistry, 1986; COD 1001335). The relaxed volume is 1.4% larger. In the measured cell, the relaxed fractional coordinates put every atom within 0.11 Å of its measured place.", "Measured: volume 13.63 Å³/atom (diffraction)."], "structure": {"cell": {"a": 5.325, "b": 6.59, "c": 23.638}, "sites": [["W", "4a", 0.2434, 0.2422, 0.0966], ["W", "4a", 0.2453, 0.5842, 0.969], ["W", "4a", 0.2454, 0.9209, 0.8405], ["P", "4a", 0.2372, 0.8853, 0.2039], ["O", "4a", 0.0168, 0.0988, 0.8691], ["O", "4a", 0.012, 0.428, 0.1364], ["O", "4a", 0.014, 0.2774, 0.3036], ["O", "4a", 0.0157, 0.7641, 0.0026], ["O", "4a", 0.026, 0.5967, 0.431], ["O", "4a", 0.0265, 0.9308, 0.5637], ["O", "4a", 0.0421, 0.2522, 0.6895], ["O", "4a", 0.2382, 0.0533, 0.766], ["O", "4a", 0.2446, 0.0771, 0.1672], ["O", "4a", 0.2441, 0.4151, 0.0344], ["O", "4a", 0.2533, 0.2441, 0.4025]], "relaxed_in": "r²SCAN", "before_relaxation": {"source": "a measured one from the Crystallography Open Database", "space_group": "P2_12_12_1", "cell": {"a": 5.293, "b": 6.56, "c": 23.549}, "sites": [["W", "4a", 0.2405, 0.2395, 0.0967], ["W", "4a", 0.2439, 0.5839, 0.9695], ["W", "4a", 0.2446, 0.9221, 0.8407], ["P", "4a", 0.2318, 0.8828, 0.2048], ["O", "4a", 0.022, 0.107, 0.8703], ["O", "4a", 0.022, 0.432, 0.1384], ["O", "4a", 0.025, 0.281, 0.3023], ["O", "4a", 0.026, 0.773, 0.0039], ["O", "4a", 0.039, 0.603, 0.429], ["O", "4a", 0.041, 0.939, 0.5618], ["O", "4a", 0.054, 0.261, 0.6888], ["O", "4a", 0.221, 0.053, 0.7662], ["O", "4a", 0.239, 0.074, 0.1669], ["O", "4a", 0.242, 0.414, 0.0342], ["O", "4a", 0.248, 0.242, 0.4021]]}}, "notes_on_the_results": {"notes": ["In r²SCAN+U the crystal comes out ferromagnetic instead.", "Through its 6 O, W1 shares corners with 5 W (W–O–W 166 to 178°) and 1 P. Through its 6 O, W2 shares corners with 6 W (W–O–W 168 to 179°). Through its 6 O, W3 shares corners with 3 W (W–O–W 166 to 179°) and 3 P. Through its 4 O, P shares corners with 4 W.", "The relaxed crystal is itself among the listed phases, one from the Materials Project, and the Materials Project or the COD lists a sample in its space group.", "No lower state came from starting with parallel or opposed spins. The first, coarse run had moments, which died in the relaxation.", "Its Fermi level lies about 0.5 eV above a gap of about 1.6 eV, with 4 electrons between them for every 60 atoms."]}, "run_times": {"relaxation_and_ground_state": ["The learned potential PET-MAD, first guess at the structure, which DFT may not use (60 atoms): 26 s on 4 vCPUs (AMD EPYC).", "r²SCAN single point, 22 runs: from 17 s (60 atoms, 24 k-points, light settings) to 90 s (60 atoms, 140 k-points) on 16 vCPUs, summing to 15 min.", "r²SCAN relaxation, 2 runs (60 atoms, 48 k-points, spin-polarised, 7 steps): 3.9 to 4.0 min each on 16 vCPUs (AMD EPYC).", "r²SCAN single point with band energies (60 atoms, 60 k-points, bands at 81 k-points): 2.1 min on 16 vCPUs (AMD EPYC).", "r²SCAN single point with density of states (60 atoms, 30 k-points, 240-point k-mesh for the density of states): 67 s on 16 vCPUs (AMD EPYC).", "r²SCAN+SOC single point with density of states (60 atoms, 30 k-points, 240-point k-mesh for the density of states): 4.0 min on 16 vCPUs (AMD EPYC).", "Together these used 8.0 vCPU-hours."]}}